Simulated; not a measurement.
{"title": "Solution and diffusion of N in amorphous W₄N", "host": "amorphous W₄N", "guest": "N", "method": "Plane-wave PAW DFT in VASP 6.6.1, as means over periodic cells of 100 to 120 atoms that learned potentials quenched. The learned potential PET-MAD-S 1.6 mapped the guest's sites and hops. r²SCAN chose among them, and relaxed the lowest site and the highest saddle. PBEsol and RPBE are single points on those structures, scaled to their own volumes of the host, and may themselves prefer others. The searches, relaxations and vibrations used 400 eV, the k-point (¼, ¼, ¼), Gaussian smearing of 0.15 eV and, for most elements, cheaper PAW files. The final single points used 500 eV, a shifted 2×2×2 mesh and smearing of 0.1 eV, extrapolated to none, with the files N_GW_new, W_sv. Atoms were moved without spin. r²SCAN's final run was repeated from starting moments for the glass alone, and for another structure if that or a rough test of its own gained over 0.01 eV. The lower counts, and the other methods have no spin. r²SCAN favours moments, so a few μB in a cell needn't mean that the real glass is magnetic. The potential's own forces on the glass alone were subtracted from it, and we added weak springs against the glass's rearrangements, which it puts too low. Sites and tops were ranked by DFT's single points, less the potential's estimate of their further relaxation, and it also chose the steps of DFT's relaxations. The highest saddle was converged on DFT's forces, has a negative curvature along its mode, and was relaxed to both sides. The energies of the other sites and tops are r²SCAN's single points at structures that the potential relaxed, and so are too high, and can lie over the converged saddle. The chain's neighbours and jumps are all the potential's, and its sample of places is spread evenly over the potential's ranking.", "lab_check": "This sort of case hasn't been checked against measurements. For H in metallic glasses, the same calculation mostly gave barriers that were too high, by 30 to 80%, and too low a D.", "known_errors": "Six cells with H, O or F were repeated in r²SCAN in four ways: on a 3×3×3 mesh, at 600 eV with more exact PAW files, relaxed on the final settings, and in a second program (our DFT code). The activation energy of diffusion moved by at most 0.08 eV or 6%, and the solution energy by at most 0.03 eV or 14% for H, and 0.11 eV or 3% for O and F. The search can err by more. A harder map, from another seed, changed neither energy in three cells with H. In six with O or F it left the solution energy alone, and changed the activation energy by −7 to +3%, or once by −13% through a fall of the glass's own. In three with Cl it moved the solution energy by −0.9 to +0.2 eV (up to 70%), and the activation energy by −8 to +39%. Relaxing four more sites in DFT gave a lower total energy in 2 of 12 cells with O or F, by 8 and 24% of the activation energy, perhaps through falls of the glass's own. No other guest had these tests. They came before a further search, with the guest in each host atom's place, which a cell names if it had it. Between the cells of one glass, the activation energy of diffusion has a standard deviation of about 15%. The solution energy's is 0.06 eV for H in alloys and 0.2 eV in nitrides and carbides (of a typical 0.4 eV), 0.2 to 0.3 eV for N, O and F (about 10%), 0.3 to 0.4 eV for B, C and Cl (35 to 50%), and 0.2, 0.45 and 0.7 eV for He, S and Ar (about 20%). Br's is 0.7 eV, as large as its typical value. A smaller difference between two hosts may be chance.", "the_host": {"cells": "3 periodic cells with no surface, chosen from four or five for a low energy and no strong Bragg peak, though so small a cell can be partly ordered or demixed. Learned potentials quenched them from the melt (NEP89, under 1 GPa, at about 200 and 600 K/ps; PET-MAD-S 1.6 at about 1000 K/ps), with springs to keep hot anions from pairing. The learned PET-MAD-S 1.6 annealed each briefly and kept whichever of 550 or more local disturbances, swaps of unlike atoms among them, lowered it, and r²SCAN relaxed it to about zero stress, in our DFT code, which also gave its density and modulus. Such a glass can still settle further, and a deposited film can be more porous, less pure or crystalline.", "atoms_in_a_cell": {"N": 20, "W": 80}, "density_g_cm3": 17.42, "rough_bulk_modulus_GPa": 300.0}, "definitions": "The guest is one added, neutral atom in a cell of fixed size. No atom is taken out, so a slow reaction with the film could end lower. Its solution energy is that of the lowest site found, over the glass and one atom's share of N₂ gas, in the same method. The activation energy of permeation is that of the highest saddle on the lowest chain of hops found that repeats without end, in whichever direction is easiest, from the same zero, and can be negative. That of diffusion is the difference of the two. Both are for a dilute guest that has found the lowest site, with no pores, surfaces or other guests, and none of the three includes vibrations. A chain restores the glass once in each period, so any easier way that leaves it changed, as by trading places with its atoms, is missed. Sites at which the potential shows that the glass has had a fall of its own aren't used. Where DFT still finds that the glass's moves at the site or the saddle lower it without the guest, that energy counts from the lower glass. The guest's own damage can hide such a fall, and none is taken out of the total energies of the chain and the other places. Vibrations are the guest's own, harmonic, with the host held, and at the saddle the two highest count. All three can be real there, since the unstable mode also moves the host. A zero-point term is to be added to its energy. D can be off by several orders of magnitude, and by most when cold. It's the chain's mean squared jump times the quantum harmonic rate from the lowest site over the highest saddle, with no tunnelling, no other sites filled and no other saddles. Its mean over the cells is geometric. A partial volume comes from the rise in pressure and the host's rough bulk modulus, and so does the estimated change at a relaxed volume, which isn't included in any value. Neighbours are at most 15% farther than the nearest atom, or 28% once each distance is divided by the sum of the two covalent radii. atoms_near gives the x, y and z from the guest, in Å, of the atoms within 3.4 Å. Charges are Bader's.", "means_over_the_cells": {"solution_energy_eV": {"r²SCAN": -1.35, "PBEsol": -1.59, "RPBE": -0.85}, "activation_energy_of_permeation_eV": {"PBEsol": 0.52, "RPBE": 1.13}, "activation_energy_of_diffusion_eV": {"r²SCAN": 2.17, "PBEsol": 2.11, "RPBE": 1.98}, "zero-point_terms_eV": {"r²SCAN": {"solution_energy": 0.03, "activation_energy_of_permeation": 0.0, "activation_energy_of_diffusion": -0.03}}, "log10_of_D_in_m²_per_s": {"25 °C": {"r²SCAN": -43.0, "PBEsol": -42.0, "RPBE": -39.9, "spread": 3.1}, "100 °C": {"r²SCAN": -35.6, "PBEsol": -34.9, "RPBE": -33.2, "spread": 2.5}, "400 °C": {"r²SCAN": -22.6, "PBEsol": -22.2, "RPBE": -21.3, "spread": 1.4}}, "log10_of_the_ideal_gas's_pressure_in_bar_that_half_fills_the_lowest_site": {"25 °C": {"r²SCAN": -36.3, "PBEsol": -44.4, "RPBE": -19.4, "spread": 25.0}, "100 °C": {"r²SCAN": -27.1, "PBEsol": -33.6, "RPBE": -13.6, "spread": 20.0}, "400 °C": {"r²SCAN": -10.9, "PBEsol": -14.5, "RPBE": -3.5, "spread": 11.1}}}, "methods_agree_on_the_sign_of": {"solution_energy": true, "activation_energy_of_permeation": true}, "methods'_spread_as_a_%_of_the_activation_energy_of_diffusion": 8, "by_cell": {"cell 1": {"search": "On the potential, 220 starts, 100 shakes of the lower sites and 294 rough paths gave sites at 151 places over 1 Å apart, and 33 saddles. No saddles were found to join 2 of the paths that were refined, which count by their highest points.", "solution_energy_eV": {"r²SCAN": -1.37, "PBEsol": -1.57, "RPBE": -0.87}, "activation_energy_of_permeation_eV": {"r²SCAN": 0.56, "PBEsol": 0.17}, "activation_energy_of_diffusion_eV": {"r²SCAN": 1.92, "PBEsol": 1.74, "RPBE": 1.69}, "r²SCAN": {"lowest_site": {"neighbours_Å": "W 2.03, W 2.06, W 2.13, W 2.14, W 2.16", "charge_e": -1.54, "cell's_moment_μB": {"with_the_guest": 0.0, "glass_alone": 0.0}, "wavenumbers_per_cm": "493, 527, 719", "partial_volume_Å³": 5.0, "estimated_change_at_a_relaxed_volume_eV": -0.06, "host's_largest_move_Å": "N 0.78", "without_the_guest": "the glass relaxes to another state, at +0.15 eV on the searches' settings", "atoms_near": "W 1.91 0.42 0.53; W -2.04 0.03 -0.31; W 0.11 -2.12 -0.15; W 0.24 -0.35 -2.10; W -0.19 -0.63 2.05; W -1.12 2.28 0.74; N 0.99 1.70 -1.99; W -0.90 2.32 -2.18"}, "highest_saddle": {"neighbours_Å": "W 1.96, W 2.00, W 2.04, W 2.12", "charge_e": -1.46, "cell's_moment_μB": {"with_the_guest": 0.0, "glass_alone": 0.0}, "wavenumbers_per_cm": "319, 432, 748", "partial_volume_Å³": 7.7, "estimated_change_at_a_relaxed_volume_eV": -0.11, "host's_largest_move_Å": "W 0.39", "without_the_guest": "the glass relaxes back", "atoms_near": "W 1.31 -1.00 1.06; W -1.90 -0.02 -0.63; W 0.34 1.47 -1.37; W -0.64 0.70 1.90; W -0.53 -2.80 -0.32; W 0.26 -1.52 -2.43; N 1.83 2.41 -0.24; N 0.64 0.39 -3.07; W 1.50 2.21 1.85; W 3.16 0.76 -0.19"}, "total_energies_over_the_lowest_site's_on_the_searches'_settings_eV": {"an_even_sample_of_the_places": [["5 W", 0.79], ["5 W", 1.2], ["5 W", 1.28], ["5 W", 1.52], ["5 W", 1.82], ["5 W", 2.05], ["5 W", 2.22], ["5 W", 2.27], ["4 W", 3.12], ["1 N, 3 W", 4.52]], "one_period_of_the_chain": [{"from": "5 W", "site_eV": 1.7, "jump_Å": 1.3, "through": "4 W", "converged_saddle_eV": 1.96}, {"from": "4 W", "site_eV": 1.54, "jump_Å": 1.4, "through": "4 W", "top_eV": 1.95}, {"from": "5 W", "site_eV": 0.99, "jump_Å": 2.3, "through": "4 W", "top_eV": 2.01}, {"from": "5 W", "site_eV": 1.21, "jump_Å": 2.2, "through": "4 W", "top_eV": 1.86}, {"from": "6 W", "site_eV": 0.71, "jump_Å": 1.4, "through": "5 W", "top_eV": 1.85}, {"from": "5 W", "site_eV": 1.21, "jump_Å": 0.2, "through": "5 W", "top_eV": 1.32}, {"from": "5 W", "site_eV": 1.31, "jump_Å": 1.5, "through": "4 W", "top_eV": 1.72}, {"from": "4 W", "site_eV": 1.3, "jump_Å": 1.8, "through": "4 W", "top_eV": 1.76}, {"from": "6 W", "site_eV": 0.41, "jump_Å": 2.3, "through": "3 W", "top_eV": 2.3}, {"from": "5 W", "site_eV": 0.94, "jump_Å": 0.8, "through": "6 W", "top_eV": 1.04}, {"from": "5 W", "site_eV": 0.65, "jump_Å": 1.5, "through": "5 W", "top_eV": 1.29}, {"from": "7 W", "site_eV": 0.54, "jump_Å": 1.9, "through": "4 W", "top_eV": 1.81}]}}}, "cell 2": {"search": "On the potential, 220 starts, 100 shakes of the lower sites and 639 rough paths gave sites at 178 places over 1 Å apart, and 102 saddles. No saddles were found to join 18 of the paths that were refined, which count by their highest points.", "solution_energy_eV": {"r²SCAN": -1.11, "PBEsol": -1.32, "RPBE": -0.67}, "activation_energy_of_permeation_eV": {"PBEsol": 0.95, "RPBE": 1.52}, "activation_energy_of_diffusion_eV": {"r²SCAN": 2.3, "PBEsol": 2.27, "RPBE": 2.19}, "r²SCAN": {"lowest_site": {"neighbours_Å": "W 2.03, W 2.03, W 2.04, W 2.23, W 2.31", "charge_e": -1.48, "cell's_moment_μB": {"with_the_guest": 0.0, "glass_alone": 0.0}, "wavenumbers_per_cm": "428, 600, 690", "partial_volume_Å³": 6.8, "estimated_change_at_a_relaxed_volume_eV": -0.12, "host's_largest_move_Å": "N 1.31", "without_the_guest": "the glass relaxes to another state, at -0.18 eV on the searches' settings", "atoms_near": "W -1.48 -1.36 -0.24; W 1.51 -1.33 0.26; W -1.41 1.29 -0.70; W 0.64 0.94 1.92; W 0.52 -0.50 -2.19; N 0.97 2.46 0.44; N -0.17 1.49 -2.36; N -1.70 -1.63 1.84; W 2.80 1.49 0.52; N 0.94 -0.81 3.11"}, "highest_saddle": {"neighbours_Å": "W 1.91, W 1.96, W 2.03, W 2.17", "charge_e": -1.36, "cell's_moment_μB": {"with_the_guest": 0.0, "glass_alone": 0.0}, "wavenumbers_per_cm": "483, 670, 779", "partial_volume_Å³": 8.3, "estimated_change_at_a_relaxed_volume_eV": -0.16, "host's_largest_move_Å": "N 1.31", "without_the_guest": "the glass relaxes to another state, at -0.18 eV on the searches' settings", "atoms_near": "W 1.57 0.02 -1.09; W -1.49 0.12 -1.27; W 0.33 1.83 0.81; W -0.75 -2.00 0.35; N -2.00 -0.53 0.95; N 0.89 0.29 2.19; W -1.13 0.23 2.62; W 1.30 -1.86 1.80; W 2.80 0.48 1.43; W -0.03 -2.16 -2.51"}, "total_energies_over_the_lowest_site's_on_the_searches'_settings_eV": {"an_even_sample_of_the_places": [["5 W", 0.84], ["5 W", 0.96], ["5 W", 1.48], ["4 W", 1.49], ["4 W", 2.11], ["5 W", 2.06], ["4 W", 2.25], ["5 W", 2.3], ["1 N, 3 W", 3.31], ["1 N, 3 W", 4.72]], "one_period_of_the_chain": [{"from": "5 W", "site_eV": 2.55, "jump_Å": 1.8, "through": "4 W", "converged_saddle_eV": 2.26}, {"from": "4 W", "site_eV": 0.57, "jump_Å": 0.0, "through": "4 W", "top_eV": 0.9}, {"from": "4 W", "site_eV": 0.52, "jump_Å": 1.7, "through": "4 W", "top_eV": 1.49}, {"from": "6 W", "site_eV": 0.76, "jump_Å": 1.3, "through": "5 W", "top_eV": 1.53}, {"from": "4 W", "site_eV": 1.52, "jump_Å": 1.5, "through": "4 W", "top_eV": 1.77}, {"from": "5 W", "site_eV": 0.63, "jump_Å": 1.9, "through": "5 W", "top_eV": 1.95}, {"from": "5 W", "site_eV": 1.38, "jump_Å": 1.1, "through": "4 W", "top_eV": 1.78}, {"from": "5 W", "site_eV": 1.39, "jump_Å": 1.3, "through": "5 W", "top_eV": 1.66}, {"from": "6 W", "site_eV": 1.61, "jump_Å": 1.5, "through": "4 W", "top_eV": 1.85}, {"from": "4 W", "site_eV": 1.62, "jump_Å": 1.4, "through": "4 W", "top_eV": 1.81}, {"from": "6 W", "site_eV": 1.14, "jump_Å": 0.9, "through": "5 W", "top_eV": 1.65}, {"from": "5 W", "site_eV": 1.67, "jump_Å": 0.7, "through": "5 W", "top_eV": 1.73}, {"from": "6 W", "site_eV": 1.32, "jump_Å": 1.6, "through": "5 W", "top_eV": 1.77}, {"from": "6 W", "site_eV": 1.69, "jump_Å": 1.8, "through": "5 W", "rough_path's_top_eV": 1.84}, {"from": "6 W", "site_eV": 1.76, "jump_Å": 1.0, "through": "7 W", "top_eV": 1.81}, {"from": "5 W", "site_eV": 1.78, "jump_Å": 1.5, "through": "4 W", "converged_saddle_eV": 2.04}, {"from": "6 W", "site_eV": 0.97, "jump_Å": 1.5, "saddle": "none on the potential"}, {"from": "6 W", "site_eV": 2.07, "jump_Å": 1.3, "through": "5 W", "top_eV": 2.08}, {"from": "5 W", "site_eV": 1.59, "jump_Å": 0.7, "through": "5 W", "top_eV": 1.72}, {"from": "5 W", "site_eV": 1.48, "jump_Å": 1.7, "through": "4 W", "rough_path's_top_eV": 1.67}, {"from": "6 W", "site_eV": 1.32, "jump_Å": 0.0, "through": "6 W", "top_eV": 1.66}, {"from": "6 W", "site_eV": 1.23, "jump_Å": 1.2, "saddle": "none on the potential"}]}}}, "cell 3": {"search": "On the potential, 220 starts, 100 shakes of the lower sites and 223 rough paths gave sites at 158 places over 1 Å apart, and 54 saddles. No saddles were found to join 2 of the paths that were refined, which count by their highest points.", "solution_energy_eV": {"r²SCAN": -1.58, "PBEsol": -1.88, "RPBE": -1.01}, "activation_energy_of_permeation_eV": {"r²SCAN": 0.71, "PBEsol": 0.45, "RPBE": 1.06}, "activation_energy_of_diffusion_eV": {"r²SCAN": 2.28, "PBEsol": 2.33, "RPBE": 2.07}, "r²SCAN": {"lowest_site": {"neighbours_Å": "W 2.03, W 2.04, W 2.05, W 2.05, W 2.16", "charge_e": -1.55, "cell's_moment_μB": {"with_the_guest": 0.0, "glass_alone": 0.0}, "wavenumbers_per_cm": "507, 580, 700", "partial_volume_Å³": 3.1, "estimated_change_at_a_relaxed_volume_eV": -0.03, "host's_largest_move_Å": "W 0.29", "without_the_guest": "the glass relaxes back", "atoms_near": "W 1.53 0.84 1.04; W 0.96 -1.60 -0.84; W -1.10 -1.11 1.32; W -1.28 -0.16 -1.59; W -1.07 1.75 0.68; N 0.90 2.25 -1.95; W 2.46 0.96 -1.79; W -0.26 0.76 3.27"}, "highest_saddle": {"neighbours_Å": "W 1.97, W 1.98, W 2.11, W 2.12", "charge_e": -1.44, "cell's_moment_μB": {"with_the_guest": 0.0, "glass_alone": 0.0}, "wavenumbers_per_cm": "162, 390, 693", "partial_volume_Å³": 8.1, "estimated_change_at_a_relaxed_volume_eV": -0.11, "host's_largest_move_Å": "W 0.52", "without_the_guest": "the glass relaxes back", "atoms_near": "W -1.55 0.57 1.08; W 0.75 0.63 -1.73; W 1.28 -1.63 0.43; W -1.24 -1.41 -0.99; N 1.96 -1.10 -1.51; W 2.33 1.11 1.10; W -1.98 1.54 -1.30; N 1.28 2.76 0.42; N 2.68 1.18 -1.02; W -0.79 -2.67 1.46; N -0.80 1.22 2.90; W 0.58 -0.25 3.20; N 3.13 -0.73 0.94; W -0.01 2.79 1.88"}, "total_energies_over_the_lowest_site's_on_the_searches'_settings_eV": {"an_even_sample_of_the_places": [["6 W", 0.8], ["5 W", 1.25], ["5 W", 1.56], ["5 W", 1.54], ["4 W", 1.66], ["5 W", 2.04], ["5 W", 2.08], ["4 W", 2.64], ["1 N, 4 W", 3.76], ["1 N, 3 W", 4.65]], "one_period_of_the_chain": [{"from": "5 W", "site_eV": 1.37, "jump_Å": 1.7, "through": "4 W", "converged_saddle_eV": 2.09}, {"from": "4 W", "site_eV": 1.44, "jump_Å": 2.2, "through": "3 W", "top_eV": 2.02}, {"from": "5 W", "site_eV": 0.7, "jump_Å": 1.4, "through": "4 W", "top_eV": 1.57}, {"from": "4 W", "site_eV": 1.01, "jump_Å": 1.2, "through": "3 W", "top_eV": 1.21}, {"from": "5 W", "site_eV": 0.27, "jump_Å": 1.5, "through": "3 W", "top_eV": 2.06}, {"from": "4 W", "site_eV": 1.61, "jump_Å": 1.5, "saddle": "none on the potential"}, {"from": "4 W", "site_eV": 0.69, "jump_Å": 2.2, "through": "3 W", "top_eV": 1.78}, {"from": "7 W", "site_eV": 1.01, "jump_Å": 2.0, "through": "4 W", "top_eV": 1.71}, {"from": "5 W", "site_eV": 1.33, "jump_Å": 1.1, "through": "4 W", "top_eV": 1.61}, {"from": "5 W", "site_eV": 1.14, "jump_Å": 1.5, "through": "4 W", "top_eV": 1.69}, {"from": "4 W", "site_eV": 1.36, "jump_Å": 1.3, "through": "4 W", "top_eV": 1.67}, {"from": "5 W", "site_eV": 1.28, "jump_Å": 1.5, "through": "6 W", "top_eV": 1.43}, {"from": "5 W", "site_eV": 0.37, "jump_Å": 1.9, "through": "4 W", "top_eV": 1.62}, {"from": "6 W", "site_eV": 0.76, "jump_Å": 1.6, "through": "4 W", "top_eV": 1.47}, {"from": "5 W", "site_eV": 1.52, "jump_Å": 1.4, "through": "4 W", "top_eV": 1.59}, {"from": "5 W", "site_eV": 0.48, "jump_Å": 2.4, "through": "6 W", "top_eV": 1.61}, {"from": "5 W", "site_eV": 0.21, "jump_Å": 2.1, "through": "4 W", "top_eV": 1.82}, {"from": "5 W", "site_eV": 1.25, "jump_Å": 1.8, "through": "5 W", "top_eV": 2.13}, {"from": "5 W", "site_eV": 0.94, "jump_Å": 1.1, "through": "5 W", "top_eV": 1.89}, {"from": "4 W", "site_eV": 1.92, "jump_Å": 1.8, "through": "4 W", "top_eV": 1.98}]}}}}, "doubts": ["The chain is one on which the added N atom itself travels. Trading places with the host's own N wasn't searched, and may be easier.", "Some of these results are doubtful; see the notes after them."], "notes_on_the_results": {"doubts": ["In cell 2, some or all of the glass's moves at the lowest site lead, without the guest, to a state 0.24 eV lower in r²SCAN. That energy counts from the lower glass, and the values that rest on it are unsure by as much.", "In cell 2, some or all of the glass's moves at the highest saddle lead, without the guest, to a state 0.23 eV lower in r²SCAN. That energy counts from the lower glass, and the values that rest on it are unsure by as much."]}, "run_times": ["r²SCAN relaxation of the glass alone, in VASP, 3 runs (100 atoms): 250 to 698 s each on 16 vCPUs (AMD EPYC, Intel Xeon).", "a map of the guest's sites and hops on the learned potential PET-MAD-S 1.6, 3 runs (101 atoms): 1,773 to 5,984 s each on 32 vCPUs (Intel Xeon).", "r²SCAN single points, relaxations and vibrations at the guest's sites, in VASP, 6 runs (101 atoms): 382 to 3,145 s each on 32 vCPUs (AMD EPYC, Intel Xeon).", "final r²SCAN single point without spin, in VASP, 13 runs (100 to 101 atoms): 711 to 1,835 s each on 32 vCPUs (AMD EPYC, Intel Xeon).", "final r²SCAN single point with spin, in VASP, 3 runs (100 atoms): 1,905 to 3,419 s each on 32 vCPUs (AMD EPYC, Intel Xeon).", "r²SCAN single points with and without spin, in VASP, 10 runs (100 to 101 atoms): 365 to 883 s each on 16 vCPUs (AMD EPYC, Intel Xeon).", "final PBEsol single point without spin, in VASP, 13 runs (100 to 101 atoms): 472 to 829 s each on 32 vCPUs (AMD EPYC, Intel Xeon).", "final RPBE single point without spin, in VASP, 13 runs (100 to 101 atoms): 568 to 975 s each on 32 vCPUs (AMD EPYC, Intel Xeon).", "r²SCAN relaxation of the glass with its guest taken out, in VASP, 12 runs (100 atoms): 373 to 1,015 s each on 16 vCPUs (AMD EPYC, Intel Xeon).", "r²SCAN single points, saddles and vibrations along the guest's chains of hops, in VASP, 3 runs (101 atoms): 3,340 to 12,537 s each on 32 vCPUs (AMD EPYC, Intel Xeon).", "r²SCAN single points of the guest's gas or crystal, in VASP (2 atoms): 238 s on 16 vCPUs (Intel Xeon).", "PBEsol single points of the guest's gas or crystal, in VASP (2 atoms): 214 s on 16 vCPUs (AMD EPYC).", "RPBE single points of the guest's gas or crystal, in VASP (2 atoms): 328 s on 16 vCPUs (AMD EPYC)."]}